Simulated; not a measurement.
{"property": "capture of carriers at a defect's level", "host": "α-Al₂O₃", "formula": "Al2O3", "space_group": "R-3c", "defect": "vanadium (V, which isn't a vacancy) on a site of Al", "symbol": "V_Al", "level": "(+2/+1)", "series": ["Capture at the levels of V_Al in α-Al₂O₃", "Capture at the (+2/+1) level of V_Al in α-Al₂O₃, alone and with a neighbouring defect", "Capture at the (+2/+1) level of defects on a site of Al in α-Al₂O₃", "Capture at the (+2/+1) level of V on a cation's site, in several hosts"], "method": "Every value is calculated by DFT, and not measured, in our plane-wave PAW DFT code. Each is under its method's name: the screened hybrid HSE06; DD-r²SCAN, which is r²SCAN with a share of 1/ε∞ = 0.322 of unscreened exact exchange; the middle-range hybrid HISS; or plain r²SCAN, whose gap is too narrow. The cell has 190 sites, on r²SCAN's lattice, with one mean-value k-point and smooth cutoffs centred on 510 eV (HSE06 and HISS) and 540 eV (DD-r²SCAN and r²SCAN). Each charge's start came from a search of many sites, shapes and spins in r²SCAN and HSE06. HSE06 relaxed those starts. To find two states that a downhill path joins, one charge's structure is then given the other charge and relaxed. Each method relaxed both states at those spins, and followed each along the line through the minima, with closed shells kept unpolarised. Lower electronic states were searched for at both minima's structures, and not at the other points. The points take a looser SCF tolerance than the default, which moved a test's energy by under 0.2 meV. Where the carrier leaves its orbital on the defect, the difference of the two curves is extended as a straight line. Levels have Kumagai and Oba's correction (Phys. Rev. B 89, 195205), and count from that method's own band edges. The ions beyond the cell are added, as a second vibration that a point charge displaces, to the relaxation energies, Huang–Rhys factors, light, barriers and cross-sections. Cross-sections follow Alkauskas, Yan and Van de Walle (Phys. Rev. B 90, 075202), on each method's anharmonic curves. All take HSE06's electron–phonon coupling with the bands within 26 meV of the edge, uncorrected for the cell's charge, and a point charge's Sommerfeld factor at HSE06's harmonic mean mass. That analysis is by our own code. There is no spin–orbit coupling, dispersion term, vibrational entropy or narrowing of the gap by vibrations.", "lab_check": {"result": "This kind missed most of the marks that were set before it was compared with measurements. Only its levels passed. The figures are HSE06's, mostly for Si, Ge and GaN, and no gate oxide or silicon nitride was checked.", "levels": "Passed in HSE06 and DD-r²SCAN, and missed in the other two. 55 of 57 were found, and missed by 0.13 eV on average (10% of the gap), and by up to 0.67. DD-r²SCAN's missed by 0.13, HISS's by 0.18 and r²SCAN's by 0.28. Differences within a host missed by 0.14 eV, which is 90% of their mean size, though those over 0.2 eV had the right sign in 93% of pairs. The only three in oxides (Ga₂O₃ and ZnO) were all about 0.4 eV too shallow (34 to 71% of their depth). HSE06's gaps of GaN and AlN are 8% too narrow, and the other hybrids' 5 to 16% too wide. Oxides' gaps may be further off.", "relaxation_energies": "Missed. 20 were too large by 0.17 eV on average (53% of the measured mean), as an offset and not a factor, and the other hybrids' were larger still. In GaN about 0.07 eV of that comes from how the measured ones are defined. Changes within a host were good to 28%, and those over 0.1 eV had the right sign in 96% of pairs. Ten phonon energies were 37% too low, largely as they leave out the ions beyond the cell.", "light": "Missed. All 16 energies were too low, by 0.45 eV on average (17%; DD-r²SCAN's missed by 12% and HISS's by 11%) and by up to 1.3 in ZnO, though changes over 0.2 eV within a host all had the right sign. Ten widths in GaN were within 11% on average, but their order was unreliable.", "cross_sections": "Missed badly. 30 of 44 got a value. The 16 that release under three times their relaxation energy were off by a median factor of 10, and by up to 10⁵. The other 14 were off by a median factor of about 6,000, and by up to 10¹⁰ or more, nearly all too low, as were all 7 at attractive centres.", "barriers": "Missed. The cross-sections' own had a value for only 11, which missed by 0.02 eV on average, or as much as their size. Of the 16 classical barriers on the curves, 8 were under 0.1 eV, and the rest were 0.12 to 2.3 eV. So a high barrier or a small cross-section here doesn't show that the real capture is slow."}, "known_error": "A random sample, of 69 levels of 25 defects, was repeated in HSE06 in a cell about twice as large, at one k-point. In gaps over 2 eV the levels moved by 0.3% of the gap on average, the relaxation energies by 1.5% of their mean and the barriers by 5% of theirs. In narrower gaps those were 1.3%, 7% and 27%, the last mostly in a few cases. Cross-sections typically moved under twofold, but at worst by over 10⁵ (in Ge). By the later, fuller set of those repeats, about one in nine distances between the minima, and one in seven Huang–Rhys factors, moved by 10% or more. Searching 26 crossings in all coordinates changed their barriers by about 20% of their mean, and lowered 5 by over 0.1 eV. In a small cell, VASP's HSE06 repeated 172 sums of the two relaxation energies to 0.3% of their mean in the wider gaps, and to 0.5% in the narrower. In one more it ended in another electronic state, and was 55% higher. A barrier that rests on an extended curve is rough. Searching 47 defects again, with three times the random moves, found a state that was over 0.1 eV lower at 5 of their 154 stable charges (3%), all in oxides.", "definitions": "Q is the mass-weighted distance along the straight line from the higher charge's minimum (x = 0) to the lower's (x = 1). A charge's relaxation energy is its energy at the other's structure above its own minimum. Its phonon energy is from the cell's curvature along Q about that minimum, and its Huang–Rhys factor counts the phonons in its relaxation. A barrier on the curves is the least classical energy at which the two states meet, with the carrier at its band's edge. Tunnelling or a crossing off the line can make a real activation energy far lower, and a repulsive centre's field adds to it. Marcus's is (released − λ)²/4λ, for the mean relaxation energy λ, where the two are within twofold. A capture is inverted if it releases more than the final charge's relaxation energy. Light's energies are vertical ones, between the level and that band's edge. They're given where they lie in the gap and both charges keep the carrier on the defect, and don't show that it glows. A width is at half height, for a Gaussian. It takes one vibration along the line for all those in the cell, and so is narrower than they would give wherever soft and stiff ones both take part. A cross-section is for direct capture by many phonons alone, into one final structure, and is the coefficient over √(3kT/m), with the density-of-states mass. It leaves out capture through excited or hydrogen-like states, other vibrations, Auger capture and light, so a real one can be far larger. The carrier is taken to be in its band, though many oxides trap holes by themselves. A host's atom between the sites, with an empty site beside it, has sometimes just swung aside by about 1 Å, with its bonds whole. A small v is a vacancy.", "band_gap_eV": {"HSE06": 8.11, "DD-r²SCAN": 10.15, "HISS": 9.45, "r²SCAN": 7.15}, "level_above_valence_band_eV": {"HSE06": 1.38, "DD-r²SCAN": 1.86, "HISS": 1.42, "r²SCAN": 1.12}, "distance_between_the_minima_u½Å": {"HSE06": 1.24, "DD-r²SCAN": 1.31, "HISS": 1.31, "r²SCAN": 1.12}, "longest_move_of_an_atom_Å": {"HSE06": 0.12, "DD-r²SCAN": 0.13, "HISS": 0.13, "r²SCAN": 0.11}, "part_of_each_relaxation_energy_from_ions_beyond_the_cell_eV": 0.39, "states": [{"charge": 2, "net_spin_μB": 0, "structure_in_HSE06": "One V lies on a 6-fold site of Al, with 6 O at 1.75 to 1.99 Å.", "relaxation_energy_eV": {"HSE06": 1.2, "DD-r²SCAN": 1.31, "HISS": 1.32, "r²SCAN": 1.07}, "phonon_energy_meV": {"HSE06": 70, "DD-r²SCAN": 71, "HISS": 71, "r²SCAN": 70}, "Huang_Rhys_factor": {"HSE06": 15.0, "DD-r²SCAN": 17.0, "HISS": 17.0, "r²SCAN": 13.0}}, {"charge": 1, "net_spin_μB": 1, "structure_in_HSE06": "One V lies on a 6-fold site of Al, with 6 O at 1.79 to 2.00 Å.", "relaxation_energy_eV": {"HSE06": 1.31, "DD-r²SCAN": 1.44, "HISS": 1.45, "r²SCAN": 1.16}, "phonon_energy_meV": {"HSE06": 70, "DD-r²SCAN": 71, "HISS": 71, "r²SCAN": 71}, "Huang_Rhys_factor": {"HSE06": 17.0, "DD-r²SCAN": 18.0, "HISS": 19.0, "r²SCAN": 14.0}}], "electron_capture": {"reaction": "V_Al(+2) + e⁻ → V_Al(+1)", "centre": "attractive", "energy_released_eV": {"HSE06": 6.74, "DD-r²SCAN": 8.28, "HISS": 8.03, "r²SCAN": 6.03}, "barrier_rests_on_an_extended_curve_in": "HSE06, DD-r²SCAN, HISS and r²SCAN", "barrier_on_the_curves_eV": {"HSE06": "over 2.5", "DD-r²SCAN": "over 2.5", "HISS": "over 2.5", "r²SCAN": "over 2.5"}, "Marcus's_barrier_eV": {"HSE06": "over 2.5", "DD-r²SCAN": "over 2.5", "HISS": "over 2.5", "r²SCAN": "over 2.5"}, "emitted_light_eV": {"HSE06": 5.43, "DD-r²SCAN": 6.84, "HISS": 6.58, "r²SCAN": 4.87}, "its_width_at_0_K_eV": {"HSE06": 0.77, "DD-r²SCAN": 0.81, "HISS": 0.82, "r²SCAN": 0.74}, "absorbed_light_that_frees_the_carrier_eV": {"HSE06": 7.94, "DD-r²SCAN": 9.6, "HISS": 9.35, "r²SCAN": 7.09}, "doubts_on_the_cross_section": "In HSE06 the capture releases over three times its relaxation energy, where one vibration gives far too little, and other routes usually take over. An attractive centre often captures much faster through its hydrogen-like states.", "direct_multiphonon_cross_section_at_300_K_cm²": {"HSE06": "under 1e-24", "DD-r²SCAN": "under 1e-24", "HISS": "under 1e-24", "r²SCAN": "under 1e-24"}, "in_HSE06": {"coupling_eV_per_u½Å": 0.0088, "coupling_taken_at": "V_Al(+1)", "Sommerfeld_factor_at_300_K": 20.0}}, "hole_capture": {"reaction": "V_Al(+1) + h⁺ → V_Al(+2)", "centre": "repulsive", "energy_released_eV": {"HSE06": 1.38, "DD-r²SCAN": 1.86, "HISS": 1.42, "r²SCAN": 1.12}, "barrier_on_the_curves_eV": {"HSE06": 0.01, "DD-r²SCAN": 0.07, "HISS": 0.0, "r²SCAN": 0.0}, "Marcus's_barrier_eV": {"HSE06": 0.0, "DD-r²SCAN": 0.04, "HISS": 0.0, "r²SCAN": 0.0}, "emitted_light_eV": {"HSE06": 0.17, "DD-r²SCAN": 0.55, "HISS": 0.1, "r²SCAN": 0.06}, "absorbed_light_that_frees_the_carrier_eV": {"HSE06": 2.69, "DD-r²SCAN": 3.3, "HISS": 2.87, "r²SCAN": 2.28}, "doubts_on_the_cross_section": "The coupling is that of one of several orbitals of nearly the same energy, so the carrier's own may differ.", "direct_multiphonon_cross_section_at_300_K_cm²": {"HSE06": 3.1e-19, "DD-r²SCAN": 1.2e-19, "HISS": 3.6e-19, "r²SCAN": 3e-19}, "its_range_among_the_hybrids_in_decades": 0.5, "in_HSE06": {"coupling_eV_per_u½Å": 0.0083, "coupling_taken_at": "V_Al(+2)", "Sommerfeld_factor_at_300_K": 0.0013, "coefficient_at_300_K_cm³_per_s": 2.5e-12, "cross_section_cm²": {"150 K": 4.3e-20, "450 K": 7.5e-19}, "its_activation_energy_near_300_K_eV": 0.06}}, "agreement_between_methods": {"the_level_lies": {"in the gap's lower half": "HSE06, DD-r²SCAN, HISS and r²SCAN"}, "the_lower_barrier_on_the_curves_is": {"the hole's": "HSE06, DD-r²SCAN, HISS and r²SCAN"}, "the_electron's_capture_is": {"inverted": "HSE06, DD-r²SCAN, HISS and r²SCAN"}, "the_hole's_capture_is": {"inverted": "HSE06, DD-r²SCAN, HISS and r²SCAN"}, "range_of_λ_among_the_hybrids_as_percent_of_its_mean": 10}, "atoms_in_HSE06": {"orbital_that_takes_the_carrier": "By Löwdin's projections at x = 0.5 and one k-point, which can make like atoms differ, it has 77% on V1 (mostly d), 7% on O2 (mostly p) and 5% on O1 (mostly p), and 0% on the half of the atoms that is furthest from the defect.", "bonds_and_near_distances_that_change_most_Å_from_+2_to_+1": ["O2–Al4 2.152 → 1.981", "O2–V1 1.746 → 1.902", "O1–Al3 2.152 → 2.012", "O1–V1 1.746 → 1.875", "Al2–O2 2.096 → 1.998", "O1–Al1 2.096 → 2.003"], "columns": "atom | place at x = 0, in Å from the defect's middle | move to x = 1, in Å | moments at x = 0 and 1, in μB | Bader charges likewise", "nearest_atoms": ["V1 | 0.00 0.00 0.00 | 0.04 0.01 -0.03 | 0.00 0.91 | 2.46 2.29", "O1 | -0.74 1.38 0.77 | -0.01 0.11 0.03 | 0.00 0.03 | -1.33 -1.52", "O2 | -0.82 -1.33 0.77 | -0.10 -0.05 0.05 | 0.00 0.03 | -1.33 -1.54", "O3 | 1.57 -0.05 0.77 | 0.05 -0.03 0.04 | 0.00 -0.02 | -1.33 -1.44", "O4 | 0.75 -1.25 -1.36 | 0.00 -0.03 -0.01 | 0.00 0.02 | -1.56 -1.60", "O5 | -1.45 -0.02 -1.36 | 0.01 0.01 0.00 | 0.00 -0.01 | -1.56 -1.59", "O6 | 0.70 1.27 -1.36 | 0.01 0.02 -0.01 | 0.00 0.01 | -1.56 -1.58", "Al1 | 0.02 2.82 -0.55 | -0.03 -0.02 0.03 | 0.00 0.01 | 2.59 2.59", "Al2 | -2.45 -1.39 -0.55 | 0.04 0.00 0.04 | 0.00 0.00 | 2.59 2.59", "Al3 | 0.02 2.81 2.19 | -0.02 -0.03 -0.03 | 0.00 0.00 | 2.59 2.59", "Al4 | -2.44 -1.38 2.19 | 0.05 0.01 -0.04 | 0.00 0.00 | 2.59 2.59"]}, "curves_in_HSE06": {"columns": "x | Q in u½Å | the cell's energy in eV above its own minimum, of V_Al(+2) | of V_Al(+1). Brackets mark a point that the curve leaves out, as one charge's electrons are changing their state there or before it, and a dash one that wasn't obtained.", "points": ["-1.53 | -1.89 | 2.629 | –", "-1.16 | -1.43 | 1.425 | –", "-0.79 | -0.98 | 0.622 | (3.002)", "-0.40 | -0.50 | 0.154 | 1.818", "0.00 | 0.00 | 0.000 | 0.919", "0.25 | 0.31 | 0.054 | 0.516", "0.50 | 0.62 | 0.212 | 0.228", "0.75 | 0.93 | 0.465 | 0.057", "1.00 | 1.24 | 0.809 | 0.000", "1.39 | 1.72 | 1.522 | 0.138", "1.82 | 2.25 | 2.532 | 0.602", "2.25 | 2.78 | 3.800 | 1.408", "2.68 | 3.32 | (5.360) | 2.615"]}, "host_crystal": {"primitive_cell_Å": ["-4.7596 0.0000 0.0000", "2.3798 -4.1219 0.0000", "-2.3798 1.3740 4.3321"], "supercell_matrix": [[-2, -3, -1], [0, 2, -1], [3, 0, -1]], "nearest_image_Å": 12.7, "means_over_directions_in_r²SCAN": {"optical_permittivity": 3.1, "static_permittivity": 10.1, "mean_longitudinal_optical_phonon_meV": 108}, "masses_of_one_band_and_valley_in_HSE06": {"electron": {"density_of_states": 0.38, "harmonic_mean": 0.38}, "hole": {"density_of_states": 2.1, "harmonic_mean": 0.9}}}, "run_times": ["HSE06 relaxation and search for lower electronic states in our DFT code, 2 runs (190 atoms): 519 to 523 s each on 32 vCPUs (AMD EPYC, Intel Xeon).", "HSE06 relaxation and search for lower electronic states in our DFT code (190 atoms): 43 s on one H100.", "HSE06 in our DFT code: both charges' relaxations, the points of both curves, and the searches for lower electronic states (190 atoms): 191 s on one H100.", "HSE06 relaxation of the perfect supercell, and band edges in the primitive cell, in our DFT code (190 atoms): 22 s on one H200.", "HSE06 electron–phonon couplings with the band edges in our DFT code (190 atoms): 125 s on one H100.", "DD-r²SCAN in our DFT code: both charges' relaxations, the points of both curves, and the searches for lower electronic states (190 atoms): 251 s on one H100.", "DD-r²SCAN relaxation of the perfect supercell, and band edges in the primitive cell, in our DFT code (190 atoms): 14 s on one H200.", "HISS in our DFT code: both charges' relaxations, the points of both curves, and the searches for lower electronic states (190 atoms): 244 s on one H100.", "HISS relaxation of the perfect supercell, and band edges in the primitive cell, in our DFT code (190 atoms): 28 s on one H200.", "r²SCAN in our DFT code: both charges' relaxations, the points of both curves, and the searches for lower electronic states (190 atoms): 852 s on 32 vCPUs (AMD EPYC 9755).", "r²SCAN relaxation of the perfect supercell, and band edges in the primitive cell, in our DFT code (190 atoms): 12 s on 32 vCPUs (AMD EPYC)."]}